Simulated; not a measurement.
{"formula": "YPd14Sn", "space_group": "P4/mmm", "property": "Bader charges", "method": {"name": "r²SCAN, with Bader's analysis of the density", "program": "our DFT code", "known_error": "In our tests on over 100 crystals, our DFT code's and VASP's mean charges of an element differed by 0.01 e in the median, and by about 0.3 e at most, in perchlorates, where our DFT code's match a calculation with all the electrons."}, "notes": ["Sites are numbered by element in the order of the structure's list, and are given only where an element's atoms differ by 0.05 e or more.", "A Bader charge is not an oxidation state: in a salt it's usually smaller, and in an alloy it also counts how the atoms share the space.", "Our own script averages the atoms' charges, and gives any maximum of the density on a bond between two like atoms of a non-metal or metalloid to those atoms.", "Electrons between the atoms, as in an electride, count as an atom's unless the density has a maximum there.", "The values leave out spin–orbit coupling."], "structure": {"cell": {"a": 5.644, "c": 7.904}, "sites": [["Y", "1a", 0, 0, 0], ["Pd", "1b", 0, 0, 0.5], ["Pd", "1d", 0.5, 0.5, 0.5], ["Pd", "2e", 0, 0.5, 0.5], ["Pd", "2f", 0, 0.5, 0], ["Pd", "8r", 0.2523, 0.2523, 0.2548], ["Sn", "1c", 0.5, 0.5, 0]], "relaxed_in": "r²SCAN", "starting_structure": "a calculated one from the Alexandria database"}, "values": {"mean_charges_e": {"Y": 1.73, "Pd": -0.19, "Sn": 0.88}, "charges_of_unlike_sites_e": {"Pd1": -0.03, "Pd2": -0.02, "Pd3": -0.05, "Pd4": -0.37, "Pd5": -0.21}, "mean_basin_volumes_Å3": {"Y": 12.6, "Pd": 16.0, "Sn": 15.4}}, "ground_state": {"method": "r²SCAN", "program": "our DFT code", "energy_above_hull_meV_per_atom": 25, "magnetic_order": "none"}, "run_times": {"this_property": ["Our DFT code, r²SCAN single point with Bader charges (16 atoms, 864 k-points): 71 s on 16 vCPUs (Intel Xeon)."]}}